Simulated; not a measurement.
{"formula": "CdZn4Se5", "space_group": "I-4m2", "property": "point defect", "of": {"defect": "Li on Zn's site", "site": ["Zn", "4e", 0, 0, 0.3944]}, "method": {"name": "HSE06 supercell at one k-point, with the atoms held where r²SCAN left them after a search in PBEsol, and corrected for its size", "program": "VASP 6.6.1, with our DFT code for the band gap and the permittivities, and pydefect 0.10.1 for the correction", "known_error": "Only two deep acceptors' levels were checked, which were 0.06 and 0.13 eV deeper than measured."}, "notes": ["Only the nearest neighbours are listed, so longer bonds may be left out.", "A shallow level's depth isn't the hybrid's own, since the model takes its mass and permittivity from the study in r²SCAN.", "The remaining notes are on the crystal's structure and ground state.", "The gap in r²SCAN is typically 20 to 30% too narrow, by our tests."], "caution": "Some of these results are doubtful; see the notes after them.", "values": {"host_band_gap_eV": 2.11, "stable_charges": [0, -1], "transition_levels": [{"charges": "0/-1", "above_valence_band_eV": 0.08, "below_conduction_band_eV": 2.03, "kind": "shallow acceptor"}]}, "structure": {"cell": {"a": 4.057, "c": 28.986}, "sites": [["Cd", "2a", 0, 0, 0], ["Zn", "4e", 0, 0, 0.2019], ["Zn", "4e", 0, 0, 0.3944], ["Se", "2c", 0, 0.5, 0.25], ["Se", "4f", 0, 0.5, 0.0578], ["Se", "4f", 0, 0.5, 0.6537]], "relaxed_in": "r²SCAN", "starting_structure": "a calculated one from the Materials Project"}, "ground_state": {"method": "r²SCAN", "program": "our DFT code", "energy_above_hull_meV_per_atom": 9, "magnetic_order": "none"}, "notes_on_the_results": {"notes": ["Charges from +1 to −1 were calculated, in a supercell of 90 atoms whose images lie 12.2 Å apart. There, at one mean-value k-point, away from Γ, VASP relaxed ten defect structures with PBEsol, and then, with r²SCAN, the best at each charge that the defect held. A relaxation stops, often at its first step in the second functional, once it is predicted to gain under 4 meV more in the first or 8 meV in the second, and that gain is counted. One that runs out of steps may have up to 50 meV left. The size correction (after Kumagai and Oba) uses a static permittivity of 9.6 to 9.8 by axis. Of two sites it is on the one that is lowest at a charge of −1, by 0.02 eV in PBEsol. Its other charges were started only there, and on another site its levels may differ.", "VASP then ran HSE06 on three of the defect's structures and on the perfect cell, with the atoms held. Those are the states that were stable in r²SCAN or might become so, and the hybrid hasn't tested any other charge. The valence-band top is the perfect cell's highest level, moved by r²SCAN's step from its k-point to the true top, and the gap of 2.1 eV is HSE06's by our DFT code.", "As the Fermi level rises through the gap, the defect's charge goes from 0 to −1. (0/−1) is shallow: no deeper state of its hole was found, and a hydrogen-like model with a calculated band mass of 0.55 free-electron masses binds it by roughly 0.079 eV. No positive state was found to be stable in the gap (though +1 misses by only 0.04 eV).", "Counting from the valence-band top, the study from r²SCAN's energies, in the same gap, has (0/−1) shallow, about 0.079 eV from the valence-band top by a hydrogen-like model.", "At a charge of −1, it has 4 Se at 2.49 Å, where Zn had 4 Se at 2.46 Å.", "In HSE06 some of the charge is in a band at a charge of 0, so that state is left out.", "These further numbers aren't settled. A state at a charge of 0 isn't counted, since some of the charge is in a band. If it is counted, then by HSE06's own states, at +1, 0 and −1, (0/−1) lies 0.15 eV above the valence-band top. The energy of so spread a hole depends on the cell. At its one k-point, the perfect crystal's highest filled level lies 0.09 eV below the valence-band top, and the hole gains up to 0.06 eV by exchange with itself.", "The remaining notes are on the crystal's structure and ground state.", "Learned potentials relaxed some other structures of this formula and put them higher, and DFT didn't calculate them, so one may still be lower."]}, "run_times": {"this_property": ["Our DFT code, r²SCAN single point (10 atoms, 49 k-points): 10 s on 4 vCPUs (AMD EPYC).", "Our DFT code, HSE06 single point with band energies (10 atoms, 49 k-points, bands at 1 k-point): 58 s on 16 vCPUs (AMD EPYC).", "Our DFT code, r²SCAN single point with band energies (10 atoms, 81 k-points, bands at 4 k-points): 14 s on 4 vCPUs (AMD EPYC).", "Our DFT code, r²SCAN DFPT Γ-point phonons, permittivity and Born charges with their ground state (10 atoms, 81 k-points, 200-point k-mesh for the density and further k-points of its own for the field's response): 99 s on 16 vCPUs (AMD EPYC).", "pydefect, finite-size charge corrections, 14 runs: 2 to 3 s each on 4 vCPUs, summing to 32 s.", "Its runs, timed or not, include those on the perfect crystal, and the semilocal search for the defect's structures."]}}